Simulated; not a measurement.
{"formula": "BeCl2", "space_group": "I4_1/acd", "property": "relaxed structure and formation energy", "method": {"name": "r²SCAN", "program": "dft", "known_error": "On oxides and halides in our tests, it missed measured formation enthalpies by 0.07 eV per atom and volumes by 1% on average. Its competing phases and elements may have used any of our builds. Put on one zero, their energies agreed within 0.13 meV per atom in nine of ten, but about one magnetic run in fifty ended in another state."}, "notes": ["A learned potential took the relaxation's first steps, and DFT finished it. No distortion of lower symmetry was looked for, except any that an order of spins or orbitals brings, so the crystal may be unstable against one.", "The hull is built from a list of measured and predicted phases of these elements, in the same method. Most of those were relaxed by a learned potential and then loosely by DFT, which in a few left the potential's cell as it was.", "A label such as Cl1 counts that element's sites, in the structure's order.", "The formation energy is relative to hcp Be and Cl₂ molecules.", "The gap of a halide in r²SCAN is typically 25 to 35% too narrow, by our tests."], "structure": {"origin_choice": 2, "cell": {"a": 10.841, "c": 18.035}, "sites": [["Be", "32g", 0.0844, 0.125, 0.311], ["Cl", "16d", 0, 0.25, 0.0061], ["Cl", "16e", 0.1809, 0, 0.25], ["Cl", "32g", 0.0394, 0.0356, 0.8755]], "relaxed_in": "r²SCAN", "before_relaxation": {"source": "a measured one from the Crystallography Open Database", "space_group": "I4_1/acd", "origin_choice": 2, "cell": {"a": 10.595, "c": 18.036}, "sites": [["Be", "32g", 0.0901, 0.1251, 0.3111], ["Cl", "16d", 0, 0.25, 0.0059], ["Cl", "16e", 0.1912, 0, 0.25], ["Cl", "32g", 0.0338, 0.03, 0.8756]]}}, "values": {"formation_energy_eV_per_atom": -1.651, "energy_above_hull_meV_per_atom": 0, "cohesive_energy_eV_per_atom": 3.78, "band_gap_eV": 7.05, "gap_is_direct": true, "least_direct_gap_eV": 7.05, "density_g_per_cm3": 2.0, "volume_Å3_per_atom": 22.08, "magnetic_order": "none", "dimensions_of_bonding": 3, "is_polar": false, "nearest_neighbours_Å": {"Be–Cl": 2.02}, "neighbours": {"Be": "4 Cl (1 at 2.02, 1 at 2.03 and 2 at 2.04 Å) [BeCl₄ tetrahedron, angles 105 to 111°]", "Cl1": "2 Be at 2.03 Å (107° apart)", "Cl2": "2 Be at 2.04 Å (118° apart)", "Cl3": "2 Be at 2.02 and 2.04 Å (107° apart)"}, "shortest_distances_of_other_pairs_Å": {"Be–Be": 3.27}, "lowest_mixture_of_other_formulas": [{"formula": "Cl2", "space_group": "Cmce", "share_of_atoms": 0.667, "formation_energy_eV_per_atom": -0.108, "structure_is_from": "the Materials Project"}, {"formula": "Be", "share_of_atoms": 0.333}], "energy_above_that_mixture_meV_per_atom": -1579}, "measured": ["Measured at an unlisted temperature: a = 10.595 Å and c = 18.036 Å (Zhurnal Neorganicheskoi Khimii 45, 1619, 2000; COD 1526854). The relaxed volume is 4.7% larger. In the measured cell, the relaxed fractional coordinates put every atom within 0.11 Å of its measured place.", "Measured on BeCl2 (phase not stated): cohesive energy 245.4 kcal/mol, or 3.547 eV per atom (298 K).", "Measured on BeCl2 (phase not stated): cohesive energy 1058.1 kJ/mol, or 3.6555 eV per atom (298 K, enthalpy of atomisation at 298.15 K).", "Measured on BeCl2 (α' (metastable, orthorhombic body-centred, SiS2 type), Ibam): density 1.89 g/cm³ (X-ray).", "Measured on BeCl2 (phase not stated): density 1.9 g/cm³ (298 K).", "Measured on BeCl2 (phase not stated): density 1.899 g/cm³ (298 K).", "Measured on BeCl2 (α', Ibam): formation enthalpy -1.692 eV/atom (298 K).", "Measured on BeCl2 (α): formation enthalpy -490.4 kJ/mol (298 K).", "Measured on BeCl2 (phase not stated): formation enthalpy -490.4 kJ/mol (298.15 K).", "Measured: volume 21.09 Å³/atom (diffraction)."], "notes_on_the_results": {"notes": ["Through its 4 Cl, Be shares corners with 4 Be (Be–Cl–Be 107 to 118°).", "Another structure of this formula, a measured one (COD 1526848) in space group Ibam, lies 9 meV per atom above the crystal.", "The relaxed crystal is itself among the listed phases, one from the Materials Project, and the Materials Project or the COD lists a sample in its space group.", "No moments survive from a start with parallel spins.", "The band gap is direct, at Γ."]}, "run_times": {"relaxation_and_ground_state": ["The learned potential PET-MAD, first guess at the structure, which DFT may not use (48 atoms): 10 s on 4 vCPUs (Intel Xeon).", "r²SCAN single point, 2 runs (48 atoms): 13 s (36 k-points) and 15 s (16 k-points, spin-polarised) on 16 vCPUs (AMD EPYC).", "r²SCAN relaxation (48 atoms, 16 k-points, 5 steps): 15 s on 16 vCPUs (AMD EPYC).", "r²SCAN single point with band energies, 2 runs (48 atoms, 16 k-points): 16 s (bands at 11 k-points) and 29 s (bands at 32 k-points) on 16 vCPUs (AMD EPYC).", "Together these used 24 vCPU-minutes."]}}